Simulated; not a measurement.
{"material": "Pca2₁ ZrO₂(210) on P4/mmm TiAl(101)", "what": "A dielectric film's permittivity, and the inverse capacitance of its ideal interface, calculated in r²SCAN+rVV10", "check_against_measurements": "The interface capacitance from this method failed its check against measurements, so it is only an ideal, abrupt interface's and shouldn't be taken for a real device's. On six measured capacitors it did worse than guessing, being about 60 m²/F too low for two of amorphous Al₂O₃, for which sapphire stood in, and from 7 too low to 9 too high for the others. The permittivities were far better than guessing, but also missed the bars that were set beforehand: the static one through a few crystals with soft modes, and the electronic one narrowly.", "cell": {"method": "Both lattices are from r²SCAN+rVV10 in VASP, and the electrode is strained to fit the film. This is the pair's smallest fit, whose faces needn't be those that would grow. The learned potential PET-MAD, with D3's dispersion, relaxed 32 placings and chose the endings and how the two lie. r²SCAN+rVV10 in our DFT code then relaxed the stack to 0.01 eV/Å, within any symmetry that it nearly had, and with the electrode's last 3 Å held where that potential left it. The DFT runs have no spin. It wasn't searched for unstable modes, and nothing tests whether the two would react.", "film": {"bulk_lattice_lengths_A": [5.272, 5.064, 5.085], "atoms": 108, "thickness_between_outer_atoms_A": 20.7, "plane_at_the_interface_before_relaxing": "2 O and 2 Zr"}, "electrode": {"bulk_lattice_lengths_A": [2.806, 2.806, 4.061], "atoms": 40, "thickness_between_outer_atoms_A": 9.7, "plane_at_the_interface_before_relaxing": "4 Ti and 4 Al", "strain_in_the_plane": "+3.0% and +1.7%"}, "shortest_distance_across": "2.06 Å, from the electrode's Ti to the film's O"}, "definitions": "The permittivity is along the film's normal. For a film of thickness t, 1/C per area is t/(ε ε₀) plus this one interface's inverse capacitance, and a capacitor's other interface adds its own. t counts from where the film would begin if all its atoms had the density of its middle, and each Å by which that plane is moved into the film adds 11.29/ε m²/F. A negative value only means that the film acts thinner than t. The added oxide thickness is the same quantity in Å of SiO₂. The electrode's imperfect screening is included. A small part of that, the Fermi level's rise within its bands, was worked out from its levels outside the program. Here t counts from 1.04 Å above the electrode's highest atom. Our DFT code's own output counts t from the input's dielectric_boundary, midway between the two sides, and lacks that small part, so it prints another value.", "with_relaxed_ions": {"method": "r²SCAN+rVV10, on 5×3 k-points with 0.15 eV of Gaussian smearing. A charged sheet over the film draws in 3×10¹² electrons per cm², and the values come from a straight line through the potential's change in the film. The ions relax in its field, at 0 K, with the film free along its normal and in shear but clamped in its plane. Constant forces cancel those that the first relaxation left.", "program": "Our DFT code (PAW, 500 eV)", "known_error": "The permittivity was a median of 4% from measurements at room temperature, on 39 crystals, but four of the five measured above 30 came out 18 to 110% too high. The inverse capacitance failed its check, and in trials on about 40 stacks a thicker film, a tighter relaxation or an electrode's finer k-mesh moved it by up to 0.8 m²/F, but for one that then fell into another structure.", "errors_from_the_lines_bend_and_any_leak_alone": {"permittivity": 0.2, "inverse_capacitance_m2_per_F": 0.04}, "static_permittivity": 22.5, "inverse_interface_capacitance_m2_per_F": -0.1, "added_oxide_thickness_A": 0.0}, "with_frozen_ions": {"method": "r²SCAN+rVV10, on 5×3 k-points with 0.15 eV of Gaussian smearing. A charged sheet over the film draws in 3×10¹² electrons per cm², and the values come from a straight line through the potential's change in the film. The ions are frozen.", "program": "Our DFT code (PAW, 500 eV)", "known_error": "The permittivity was 5% too high on average, against 36 measured crystals. This inverse capacitance wasn't compared with measurements. A k-mesh twice as fine moved it by up to 0.3 m²/F on ten electrodes. VASP repeated it within 0.5 on five of the six stacks that had a value in both codes.", "errors_from_the_lines_bend_and_any_leak_alone": {"permittivity": 0.009, "inverse_capacitance_m2_per_F": 0.04}, "electronic_permittivity": 5.0, "inverse_interface_capacitance_m2_per_F": -1.6, "added_oxide_thickness_A": -0.5}, "bulk_crystal": {"method": "The dielectric response of the film's bulk crystal in r²SCAN+rVV10, along the film's normal, at 0 K and in a fixed cell", "program": "our DFT code", "known_error": "Against measurements, the electronic value was 5% too high on average (41 crystals). The static one was a median of 5% off (43), but up to 60% too high where a mode is soft, and over three times too high in rutile.", "pressure_at_this_lattice_GPa": -0.3, "static_permittivity": 22.7, "electronic_permittivity": 5.02}, "structure": {"about": "As relaxed above. The first 108 atoms are the film's.", "cell_in_the_plane_A": [[5.085, 0.0], [0.0, 11.418]], "symbols": "O Zr Zr O O O O O O Zr Zr O O Zr Zr O O O O O O Zr Zr O O Zr Zr O O O O O O Zr Zr O O Zr Zr O O O O O O Zr Zr O O Zr Zr O O O O O O Zr Zr O O Zr Zr O O O O O O Zr Zr O O Zr Zr O O O O O O Zr Zr O O Zr Zr O O O O O O Zr Zr O O Zr Zr O O O O O O Zr Zr O Ti Al Ti Al Ti Al Ti Al Ti Al Ti Al Ti Al Ti Al Ti Al Ti Al Ti Al Ti Al Ti Al Ti Al Ti Al Ti Al Ti Al Ti Al Ti Al Ti Al", "positions_A": "0.87 1.80 37.55; 2.02 0.43 36.75; 0.09 6.10 36.93; 1.13 7.64 37.58; 1.30 4.50 36.78; 3.90 4.37 36.61; 0.85 10.24 36.59; 3.37 10.16 36.48; 3.44 6.86 36.18; 2.19 8.54 36.14; 0.06 2.86 36.05; 3.45 1.56 35.85; 0.90 6.42 35.11; 2.59 4.99 35.18; 4.80 10.51 34.90; 0.94 0.96 35.04; 1.06 8.91 34.45; 3.63 8.82 34.21; 1.28 3.50 34.37; 3.83 3.43 34.16; 3.15 11.28 33.82; 2.56 1.80 33.81; 4.96 7.32 33.51; 3.26 6.10 33.53; 0.58 10.73 32.82; 2.38 9.59 32.71; -0.03 3.69 32.48; 0.68 5.59 32.49; 1.22 1.98 32.19; 3.77 1.90 31.97; 1.16 8.02 31.97; 3.71 7.91 31.77; 3.22 4.31 31.51; 2.48 6.21 31.52; -0.06 0.36 31.23; 3.18 10.66 31.19; 0.67 3.76 30.44; 2.49 2.62 30.40; -0.07 8.16 30.11; 0.66 10.07 30.13; 1.20 6.46 29.82; 3.74 6.37 29.62; 1.20 1.10 29.66; 3.74 1.00 29.46; 3.19 8.82 29.16; 2.48 10.72 29.16; -0.06 4.86 28.88; 3.20 3.71 28.85; 0.65 8.25 28.09; 2.48 7.10 28.07; -0.06 1.25 27.79; 0.66 3.15 27.78; 1.19 10.96 27.49; 3.74 10.87 27.29; 1.20 5.59 27.31; 3.74 5.48 27.11; 3.21 1.89 26.83; 2.48 3.79 26.81; -0.07 9.35 26.54; 3.20 8.20 26.51; 0.66 1.33 25.76; 2.48 0.17 25.73; -0.07 5.73 25.44; 0.66 7.64 25.44; 1.19 4.04 25.15; 3.73 3.94 24.93; 1.20 10.08 24.99; 3.74 9.97 24.77; 3.21 6.38 24.46; 2.47 8.27 24.49; -0.07 2.42 24.21; 3.21 1.26 24.17; 0.67 5.82 23.42; 2.47 4.67 23.36; -0.06 10.23 23.10; 0.68 0.70 23.13; 1.19 8.54 22.83; 3.73 8.42 22.60; 1.19 3.14 22.67; 3.73 3.04 22.40; 3.27 10.88 22.08; 2.47 1.34 22.14; 4.98 6.86 21.86; 3.22 5.68 21.77; 0.75 10.36 21.08; 2.45 9.13 21.08; -0.04 3.29 20.77; 0.73 5.15 20.82; 1.20 1.66 20.52; 3.73 1.54 20.23; 1.15 7.64 20.37; 3.68 7.49 20.08; 3.43 4.08 19.45; 2.35 5.91 19.68; -0.09 0.00 19.53; 3.38 10.03 19.45; 0.81 3.39 18.72; 2.49 2.21 18.63; 4.83 7.86 18.40; 0.74 9.60 18.47; 0.86 6.15 18.29; 3.44 6.28 17.75; 1.28 0.62 18.21; 3.75 0.62 17.72; 3.50 8.71 16.88; 2.42 10.39 17.62; 4.65 4.58 17.62; 3.27 3.03 16.86; 2.33 1.16 6.11; 4.90 2.58 6.00; 3.96 1.16 8.36; 1.42 2.59 8.33; 0.48 1.17 10.66; 3.03 2.59 10.63; 2.19 1.18 12.96; 4.63 2.57 12.91; 3.76 1.17 15.74; 1.08 2.60 15.09; 2.33 4.01 6.11; 4.90 5.44 6.00; 3.96 4.01 8.36; 1.42 5.44 8.33; 0.51 4.02 10.58; 3.03 5.45 10.63; 2.00 4.02 12.89; 4.64 5.49 12.91; 3.69 4.00 15.06; 1.08 5.45 15.13; 2.33 6.87 6.11; 4.90 8.29 6.00; 3.96 6.87 8.36; 1.42 8.30 8.33; 0.48 6.88 10.66; 3.02 8.29 10.63; 2.17 6.86 12.97; 4.63 8.27 12.93; 3.62 6.90 15.66; 1.06 8.26 15.10; 2.33 9.72 6.11; 4.90 11.15 6.00; 3.96 9.72 8.36; 1.42 11.15 8.33; 0.49 9.72 10.60; 3.03 11.16 10.64; 2.03 9.71 12.87; 4.66 11.20 12.93; 3.74 9.71 15.09; 1.19 11.17 15.08"}, "run_times": ["structure search with the learned potential PET-MAD and D3 (148 atoms): 373 s on 16 vCPUs (AMD EPYC).", "r²SCAN+rVV10 relaxation of the stack in our DFT code (148 atoms): 398 s on 32 vCPUs (AMD EPYC).", "r²SCAN+rVV10 gating of the stack with frozen ions in our DFT code (148 atoms): 438 s on 32 vCPUs (AMD EPYC).", "r²SCAN+rVV10 gating of the stack with relaxed ions in our DFT code (148 atoms): 1,968 s on 60 vCPUs (Intel Xeon).", "r²SCAN+rVV10 dielectric response of the bulk crystal in our DFT code (12 atoms): 41 s on 16 vCPUs (AMD EPYC)."]}